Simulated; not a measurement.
{"formula": "CdScPuO6", "space_group": "P-31c", "property": "magnetic ground state among collinear orders", "method": {"name": "r²SCAN+U (U = 1 eV on Pu)", "program": "dft", "known_error": "Our tests don't give its error for the magnetic order of a compound of Np or Pu, and it can choose the wrong order, or give one to a crystal that really has none."}, "notes": ["The moments are spins alone, and a site's is that within a sphere whose radius is about 0.4 of its atom's shortest bond.", "The values with spin–orbit coupling rest on a further run, with no atom moved and the spins started along c. All the others leave it out. A small change in an actinide's spin doesn't show that the coupling matters little.", "The moments on plutonium are the spins alone, without the orbital moment, which opposes the spin and is usually as large or larger. The real moments on plutonium, and their order, may be quite different, or they may vanish.", "With spin–orbit coupling a gap in r²SCAN+U is usually too narrow, so it needn't be nearer the real one than the gap without."], "caution": "Some of these results are doubtful; see the notes after them.", "values": {"magnetic_order": "ferromagnetic", "kind_of_order_is_decided_in_this_method": false, "net_moment_μB_per_formula_unit": 1.0, "magnetisation_T": 0.097, "site_moments_μB": {"Pu": 1.24, "O": -0.08}, "with_spin_orbit": {"sizes_of_spin_moments_μB": {"Pu": 1.12}, "net_spin_moment_μB_per_formula_unit": 0.96}, "without_it_on_the_same_k_points": {"sizes_of_spin_moments_μB": {"Pu": 1.24}, "net_spin_moment_μB_per_formula_unit": 1.0}, "list_of_orders": [{"order": "parallel spins", "energy_meV_per_magnetic_atom": 0}, {"order": "spins opposed in none of the Pu–Pu pairs at 5.47 Å and half at 5.63 Å", "energy_meV_per_magnetic_atom": 0.1}, {"order": "spins opposed in none of the Pu–Pu pairs at 5.47 Å and all at 5.63 Å", "energy_meV_per_magnetic_atom": 0.2}, {"order": "spins opposed in 2/3 of the Pu–Pu pairs at 5.47 Å and 1/3 at 5.63 Å", "energy_meV_per_magnetic_atom": 0.6}]}, "structure": {"cell": {"a": 5.469, "c": 9.321}, "sites": [["Cd", "2b", 0, 0, 0], ["Sc", "2c", "1/3", "2/3", 0.25], ["Pu", "2d", "2/3", "1/3", 0.25], ["O", "12i", 0.0148, 0.365, 0.6368]], "relaxed_in": "r²SCAN+U (U = 1 eV on Pu)", "starting_structure": "a calculated one from the Alexandria database"}, "ground_state": {"method": "r²SCAN+U", "program": "dft", "energy_above_hull_meV_per_atom": 114}, "notes_on_the_results": {"notes": ["By their coarse meshes of k-points, the list's energies can be several meV off.", "The lowest orders that were compared lie within 1 meV per magnetic atom of each other, so in this method the crystal would order only below about 10 K, if at all, unless other pairs of spins couple more strongly.", "The magnetic order is undecided, since the lowest states are too close to rank with confidence. One of them has opposed spins and no net moment, and the values are for another.", "This is the lowest state found from seven collinear starts. The list's distances and energies, per Pu, are from rougher runs with fewer k-points, on the structure relaxed from parallel spins. The gap depends on the order: in r²SCAN+U and on the same k-points, another state, with opposed spins and no net moment, has a gap that is 0.10 eV wider. The list leaves out further states, from +0.6 up.", "The electrons with a U may settle in several states, and this is the lowest that a search found in this cell."]}}